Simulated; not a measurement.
{"material": "amorphous SiO₂/largely crystalline HfO₂ with an oxide layer of 50% Ge and 50% Rb, at 3.6×10¹⁴ cations/cm²", "family": "thinner and thicker dipole layers between amorphous silica and largely crystalline hafnia", "design": {"dopant": "Rb", "codopant": "Ge", "share": 50, "cations": 4}, "added_cations_1e14_per_cm2": {"Ge": 1.81, "Rb": 1.81}, "method": "Learned potentials made this structure. NEP89 quenched the two films, and PET-MAD relaxed them, and then, with every mass set to 25 u, melted the middle of the stack at 5000 K, held it at 3200 K for 4.5 ps, cooled it to 1400 K in 9 ps and then to 100 K, and relaxed it. r²SCAN at 500 eV (PAW, Γ point, dipole correction) then relaxed it for up to 12 steps, towards 0.12 eV/Å. Atoms tagged 0 stayed where the potentials put them, and those tagged 2 moved as one body. The undoped stacks' and crystalline oxides' values were calculated beforehand in the DFT code, with the same PAW files. A threshold shift is the vacuum step of a blank, which is the same stack with a layer of HfO₂, less this stack's. The blank's layer has as many cations as this one. What HSE06 adds to the blank is taken from a blank with eight. No cell was tested for whether bonds still join the silica to the hafnia.", "check_against_measurements": "At this dose the method failed its check. With La, Al and Y, mean shifts from the blank were 0.165 V off, where predicting no shift gives 0.166, though the three came out in the measured order. From the stack with no layer, which wasn't the check's zero, they were 0.05 V off. The measured values were interpolated or scaled from other doses, and the other elements and quantities are unchecked at this one. No measured shift was compared for Ge. No measured shift was compared for Rb.", "limits": "There is no silicon channel, gate metal or fixed charge, and the layer was put at the interface by hand. The potentials have no explicit long-range electrostatics. PET-MAD's energies favour large dipoles more than r²SCAN's do, so it probably exaggerates differences between layers. The slab's free faces can set its gap. The melt's height is fixed by an assumed volume for each oxide, which the added thickness mostly repeats.", "note": "This is one small glass. Its step scatters from glass to glass by 0.6 to 1.2 V, depending on the layer, so only the mean of many is a prediction. A state's shares are as the DFT code divides it among the atoms, and another division would give other shares.", "zero_of_the_shifts": "The blank only adds HfO₂ to HfO₂, which should shift nothing, yet its vacuum step lies 0.21 ± 0.05 V from that of the stack with no layer, for an unknown cause. So the zero of these shifts is unsure by about that much, and those from the blank were mostly more negative than the measured ones.", "threshold_shift_of_all_cells_V": {"mean": -0.811, "standard_error": 0.086, "cells": 125, "mean_from_the_stack_with_no_layer": -0.596}, "r2SCAN": {"vacuum_step_hafnia_less_silica_eV": -0.783, "slab_gap_eV": 3.043, "highest_filled_state_shares": {"O": 0.93, "Si": 0.07, "Hf": 0.0, "Rb": 0.0, "Ge": 0.0}, "lowest_empty_state_shares": {"O": 0.41, "Si": 0.0, "Hf": 0.57, "Rb": 0.0, "Ge": 0.01}, "threshold_shift_V": 0.022, "largest_force_left_eV_per_angstrom": 0.101, "dopants": {"Ge": {"effective_coordination_number": 3.91, "oxygen_bond_angstrom": 1.75, "share_of_its_oxygens_on_Si": 0.5, "share_of_its_oxygens_on_Hf": 0.5}, "Rb": {"effective_coordination_number": 7.53, "oxygen_bond_angstrom": 2.953, "share_of_its_oxygens_on_Si": 0.75, "share_of_its_oxygens_on_Hf": 0.25}}, "Si_O_Si_bridges": 45, "oxygens_on_one_Si": 6, "O_O_bonds": 0}, "structure_from_the_learned_potentials": {"cell_angstrom": [10.5, 10.5, 28.0], "elements": "O Si O O O Si Si Si Si O O Si O O Si O O Si O O O Si O O O O O Si Si Si O O O O O Si O Si O Si O O O Si Si O O O Si Si O O Si O Si O O O O O O Si O O Si O O O O O O Si Hf O O Hf O Hf O Hf O O Hf O Hf O O O O O Hf Hf Hf O O Hf O O O Hf O Hf O Hf O O O O Hf Hf Hf Hf O Hf O O O Hf O O O O O Hf O Hf O O O O Hf O O O O Hf O O O O O Hf O O Rb Ge O Ge O O O O Rb", "tags": "000101101000011110101101111000110100010111000001100111101000011001010111222211211122221111112221221122221111221112222112212122111112211121222211111111111", "positions_angstrom": [[9.705, 2.914, 5.302], [5.353, 4.503, 6.713], [2.316, 9.972, 5.827], [6.252, 3.743, 10.656], [0.91, 6.389, 7.642], [9.446, 6.086, 11.811], [6.36, 9.375, 10.981], [0.956, 6.766, 6.043], [1.842, 7.163, 11.7], [6.154, 0.969, 7.908], [7.594, 1.298, 5.74], [10.492, 2.656, 8.452], [0.578, 3.699, 7.357], [7.618, 8.774, 10.066], [5.016, 2.781, 11.151], [1.72, 7.328, 10.078], [2.49, 10.204, 10.146], [9.18, 1.547, 6.078], [5.352, 9.751, 9.801], [6.654, 5.392, 6.333], [1.205, 3.609, 11.737], [2.394, 9.796, 13.434], [1.204, 1.643, 8.83], [1.012, 0.036, 12.905], [8.441, 6.852, 12.792], [5.359, 2.335, 12.674], [9.276, 4.462, 12.036], [7.882, 5.614, 7.339], [3.874, 9.891, 6.363], [2.011, 6.292, 8.828], [0.389, 6.631, 12.2], [6.436, 6.321, 9.972], [5.508, 2.968, 6.196], [2.772, 5.841, 11.911], [10.183, 0.298, 5.729], [0.75, 9.684, 6.292], [4.953, 0.424, 5.66], [7.771, 7.23, 9.602], [9.308, 1.839, 7.677], [2.408, 4.491, 11.102], [10.374, 10.431, 10.369], [3.692, 3.608, 11.227], [0.666, 5.363, 5.22], [6.073, 1.426, 6.342], [3.725, 6.947, 6.526], [9.153, 5.271, 6.494], [5.13, 4.514, 8.334], [2.077, 4.829, 9.536], [10.18, 3.226, 11.442], [10.303, 4.247, 6.035], [4.221, 5.457, 6.068], [9.884, 3.239, 9.838], [1.223, 0.037, 9.317], [9.027, 9.593, 12.462], [6.314, 4.788, 9.43], [3.804, 10.355, 7.927], [9.726, 1.783, 12.1], [2.442, 7.147, 5.59], [4.506, 8.368, 6.288], [0.769, 9.697, 7.925], [0.193, 8.203, 5.826], [7.985, 8.403, 12.955], [6.479, 0.245, 11.878], [7.91, 7.113, 7.989], [4.909, 0.551, 8.877], [2.333, 8.332, 12.677], [7.689, 4.542, 8.56], [4.787, 1.749, 9.93], [3.37, 6.848, 8.122], [3.762, 0.015, 12.86], [9.065, 6.531, 10.295], [10.217, 0.149, 11.967], [0.898, 6.563, 22.342], [0.889, 2.561, 20.773], [0.897, 5.086, 20.958], [4.396, 1.309, 22.354], [9.586, 1.183, 18.9], [2.528, 10.19, 17.072], [2.647, 5.412, 22.774], [0.868, 2.27, 18.611], [4.338, 3.728, 17.132], [7.951, 0.784, 16.949], [6.145, 3.972, 21.247], [6.148, 0.16, 22.78], [0.894, 1.306, 22.353], [7.894, 10.339, 20.959], [6.076, 1.224, 18.526], [2.633, 3.677, 19.142], [0.773, 8.913, 17.14], [9.298, 6.007, 15.658], [5.97, 4.974, 17.375], [4.308, 2.277, 18.575], [7.896, 6.562, 22.344], [4.392, 7.81, 20.766], [0.896, 10.341, 20.952], [9.833, 4.937, 17.319], [2.644, 2.602, 22.728], [7.891, 2.562, 20.768], [2.592, 1.152, 18.729], [9.648, 10.229, 17.483], [6.148, 7.852, 22.721], [7.895, 1.31, 22.352], [4.397, 10.337, 20.965], [2.646, 3.97, 21.252], [9.649, 3.7, 19.063], [4.195, 1.054, 16.836], [2.653, 8.959, 18.927], [7.823, 8.532, 14.54], [6.145, 9.224, 21.249], [9.645, 9.226, 21.238], [5.887, 0.022, 16.826], [2.661, 5.037, 17.641], [0.75, 0.898, 17.011], [4.396, 6.557, 22.349], [2.639, 7.855, 22.719], [9.638, 2.606, 22.73], [7.891, 7.812, 20.759], [0.91, 7.581, 18.617], [4.259, 6.218, 17.168], [9.647, 5.417, 22.772], [4.395, 5.086, 20.958], [7.882, 3.857, 17.122], [9.646, 7.857, 22.709], [4.399, 7.707, 18.589], [4.392, 2.558, 20.769], [2.644, 9.223, 21.244], [6.248, 6.41, 18.738], [2.656, 6.458, 19.068], [6.654, 6.175, 15.895], [6.187, 8.957, 19.076], [7.814, 7.663, 18.785], [9.647, 0.162, 22.77], [6.146, 5.41, 22.772], [9.588, 8.985, 19.131], [0.947, 3.671, 17.12], [7.858, 2.356, 18.57], [2.641, 0.16, 22.773], [9.482, 6.437, 18.623], [7.895, 5.089, 20.956], [0.898, 7.811, 20.755], [6.143, 2.603, 22.723], [9.644, 3.974, 21.253], [6.142, 3.694, 19.086], [2.451, 9.84, 15.039], [7.788, 3.004, 14.409], [5.331, 0.642, 13.225], [6.485, 8.351, 12.248], [8.037, 7.191, 15.657], [4.491, 9.04, 17.046], [1.05, 6.154, 17.158], [8.174, 8.461, 16.959], [6.013, 0.473, 14.796], [7.9, 1.36, 9.869]]}, "structure_after_r2SCAN": {"cell_angstrom": [10.5, 10.5, 28.0], "elements": "O Si O O O Si Si Si Si O O Si O O Si O O Si O O O Si O O O O O Si Si Si O O O O O Si O Si O Si O O O Si Si O O O Si Si O O Si O Si O O O O O O Si O O Si O O O O O O Si Hf O O Hf O Hf O Hf O O Hf O Hf O O O O O Hf Hf Hf O O Hf O O O Hf O Hf O Hf O O O O Hf Hf Hf Hf O Hf O O O Hf O O O O O Hf O Hf O O O O Hf O O O O Hf O O O O O Hf O O Rb Ge O Ge O O O O Rb", "tags": "000101101000011110101101111000110100010111000001100111101000011001010111222211211122221111112221221122221111221112222112212122111112211121222211111111111", "positions_angstrom": [[9.705, 2.914, 5.302], [5.353, 4.503, 6.713], [2.316, 9.972, 5.827], [6.284, 3.704, 10.643], [0.91, 6.389, 7.642], [9.418, 6.094, 11.796], [6.32, 9.364, 10.947], [0.956, 6.766, 6.043], [1.8, 7.177, 11.69], [6.154, 0.969, 7.908], [7.594, 1.298, 5.74], [10.492, 2.656, 8.452], [0.578, 3.699, 7.357], [7.598, 8.759, 10.057], [5.018, 2.78, 11.142], [1.698, 7.319, 10.067], [2.447, 10.184, 10.168], [9.18, 1.547, 6.078], [5.339, 9.736, 9.76], [6.654, 5.392, 6.333], [1.228, 3.548, 11.698], [2.328, 9.819, 13.354], [1.204, 1.643, 8.83], [0.947, 0.029, 12.815], [8.357, 6.854, 12.721], [5.323, 2.316, 12.662], [9.311, 4.468, 12.041], [7.882, 5.614, 7.339], [3.874, 9.891, 6.363], [2.011, 6.292, 8.828], [0.33, 6.704, 12.194], [6.424, 6.304, 9.969], [5.508, 2.968, 6.196], [2.688, 5.832, 11.925], [10.183, 0.298, 5.729], [0.75, 9.684, 6.292], [4.953, 0.424, 5.66], [7.758, 7.215, 9.598], [9.308, 1.839, 7.677], [2.404, 4.485, 11.088], [10.319, 10.454, 10.289], [3.749, 3.693, 11.187], [0.666, 5.363, 5.22], [6.073, 1.426, 6.342], [3.725, 6.947, 6.526], [9.153, 5.271, 6.494], [5.13, 4.514, 8.334], [2.07, 4.827, 9.525], [10.182, 3.222, 11.425], [10.303, 4.247, 6.035], [4.221, 5.457, 6.068], [9.874, 3.253, 9.824], [1.216, 0.034, 9.314], [8.968, 9.59, 12.337], [6.317, 4.77, 9.431], [3.804, 10.355, 7.927], [9.688, 1.785, 12.052], [2.442, 7.147, 5.59], [4.506, 8.368, 6.288], [0.769, 9.697, 7.925], [0.193, 8.203, 5.826], [7.92, 8.414, 12.838], [6.433, 0.219, 11.87], [7.91, 7.113, 7.989], [4.909, 0.551, 8.877], [2.322, 8.329, 12.662], [7.689, 4.542, 8.56], [4.766, 1.74, 9.935], [3.37, 6.848, 8.122], [3.698, 0.032, 12.794], [9.051, 6.493, 10.265], [10.163, 0.145, 11.882], [0.62, 6.747, 22.162], [0.612, 2.745, 20.594], [0.62, 5.27, 20.778], [4.118, 1.493, 22.175], [9.342, 1.349, 18.757], [2.289, 10.332, 16.959], [2.37, 5.596, 22.594], [0.609, 2.433, 18.44], [4.076, 3.859, 16.943], [7.692, 0.96, 16.853], [5.867, 4.156, 21.068], [5.87, 0.345, 22.601], [0.616, 1.49, 22.174], [7.616, 10.524, 20.78], [5.827, 1.393, 18.466], [2.362, 3.847, 18.96], [0.507, 9.067, 16.986], [9.041, 6.154, 15.516], [5.697, 5.118, 17.19], [4.052, 2.445, 18.412], [7.618, 6.746, 22.165], [4.115, 7.994, 20.587], [0.618, 10.525, 20.773], [9.568, 5.087, 17.159], [2.367, 2.787, 22.549], [7.613, 2.746, 20.589], [2.325, 1.32, 18.572], [9.395, 10.405, 17.342], [5.87, 8.036, 22.542], [7.617, 1.495, 22.173], [4.119, 10.521, 20.786], [2.368, 4.155, 21.073], [9.381, 3.868, 18.892], [3.996, 1.147, 16.754], [2.371, 9.118, 18.784], [7.751, 8.656, 14.394], [5.868, 9.408, 21.07], [9.367, 9.411, 21.059], [5.664, 0.072, 16.874], [2.386, 5.187, 17.444], [0.493, 1.056, 16.842], [4.119, 6.741, 22.17], [2.362, 8.039, 22.54], [9.36, 2.791, 22.551], [7.614, 7.996, 20.58], [0.63, 7.736, 18.447], [3.988, 6.349, 16.993], [9.369, 5.601, 22.592], [4.117, 5.27, 20.779], [7.612, 4.013, 16.952], [9.368, 8.041, 22.53], [4.114, 7.815, 18.422], [4.115, 2.742, 20.589], [2.367, 9.407, 21.065], [5.974, 6.572, 18.559], [2.381, 6.611, 18.881], [6.379, 6.371, 15.746], [5.933, 9.169, 18.836], [7.548, 7.802, 18.622], [9.369, 0.347, 22.59], [5.868, 5.595, 22.593], [9.312, 9.143, 18.962], [0.674, 3.818, 16.937], [7.599, 2.518, 18.417], [2.363, 0.344, 22.593], [9.197, 6.595, 18.446], [7.618, 5.274, 20.777], [0.62, 7.996, 20.576], [5.865, 2.787, 22.544], [9.366, 4.158, 21.074], [5.862, 3.877, 18.907], [2.304, 9.917, 14.949], [7.759, 2.893, 14.306], [5.264, 0.616, 13.208], [6.397, 8.31, 12.174], [7.789, 7.337, 15.532], [4.186, 9.138, 16.915], [0.769, 6.307, 17.001], [7.874, 8.639, 16.813], [5.877, 0.44, 14.793], [7.892, 1.344, 9.864]]}, "run_times": ["melt and quench of 2 cells with the learned potential PET-MAD, 64 runs (153 atoms): 1,929 to 5,661 s each on 4 vCPUs (AMD EPYC, Intel Xeon).", "r²SCAN relaxation, 128 runs (153 atoms): 96 to 841 s each on 16 vCPUs (AMD EPYC, Intel Xeon).", "HSE06 single point, 4 runs (153 atoms): 446 to 728 s each on 16 vCPUs (AMD EPYC, Intel Xeon)."]}